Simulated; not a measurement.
{"material": "amorphous SiO₂/largely crystalline HfO₂ with an oxide layer of 75% Sr and 25% In", "family": "dipole layers between amorphous silica and largely crystalline hafnia", "design": {"dopant": "Sr", "codopant": "In", "share": 25}, "added_cations_1e14_per_cm2": {"In": 1.81, "Sr": 5.44}, "method": "Learned potentials made this structure. NEP89 quenched the two films, and PET-MAD relaxed them, and then, with every mass set to 25 u, melted the middle of the stack at 5000 K, held it at 3200 K for 4.5 ps, cooled it to 1400 K in 9 ps and then to 100 K, and relaxed it. r²SCAN at 500 eV (PAW, Γ point, dipole correction) then relaxed it for up to 12 steps, towards 0.12 eV/Å. Atoms tagged 0 stayed where the potentials put them, and those tagged 2 moved as one body. The undoped stacks' and crystalline oxides' values were calculated beforehand in the DFT code, with the same PAW files. A threshold shift is the vacuum step of a blank, which is the same stack with a layer of HfO₂, less this stack's.", "check_against_measurements": "This method missed its check: for six elements, differences between mean shifts were 0.32 V off, where 0.25 was allowed and predicting no change gives 0.44. That supports a large change's direction, and not its size. The other quantities are unchecked. No measured shift was compared for In. Measured with Sr alone, in other stacks: the most negative of five caps of unknown dose (Kirsch et al., Applied Physics Letters, 2008), whose shifts were 0.25 to 0.6 V in size (Sivasubramani et al., VLSI Symposium 2007).", "limits": "There is no silicon channel, gate metal or fixed charge, and the layer was put at the interface by hand. The potentials have no explicit long-range electrostatics. PET-MAD's energies favour large dipoles more than r²SCAN's do, so it probably exaggerates differences between layers. The slab's free faces can set its gap. The melt's height is fixed by an assumed volume for each oxide, which the added thickness mostly repeats.", "note": "This is one small glass. Its step scatters from glass to glass by 0.6 to 1.2 V, depending on the layer, so only the mean of many is a prediction. A state's shares are as the DFT code divides it among the atoms, and another division would give other shares.", "zero_of_the_shifts": "The blank only adds HfO₂ to HfO₂, which should shift nothing, yet its vacuum step lies 0.26 ± 0.05 V from that of the stack with no layer, for an unknown cause. So the zero of these shifts is unsure by about that much, and those from the blank were mostly more negative than the measured ones.", "threshold_shift_of_all_cells_V": {"mean": -1.067, "standard_error": 0.08, "cells": 127, "mean_from_the_stack_with_no_layer": -0.805}, "r2SCAN": {"vacuum_step_hafnia_less_silica_eV": 0.286, "slab_gap_eV": 3.232, "highest_filled_state_shares": {"Si": 0.0, "O": 0.95, "Hf": 0.05, "Sr": 0.0, "In": 0.0}, "lowest_empty_state_shares": {"Si": 0.03, "O": 0.59, "Hf": 0.04, "Sr": 0.08, "In": 0.26}, "threshold_shift_V": -2.369, "largest_force_left_eV_per_angstrom": 0.096, "dopants": {"In": {"effective_coordination_number": 3.99, "oxygen_bond_angstrom": 2.076, "share_of_its_oxygens_on_Si": 0.29, "share_of_its_oxygens_on_Hf": 0.57}, "Sr": {"effective_coordination_number": 5.05, "oxygen_bond_angstrom": 2.493, "share_of_its_oxygens_on_Si": 0.61, "share_of_its_oxygens_on_Hf": 0.35}}, "Si_O_Si_bridges": 43, "oxygens_on_one_Si": 10, "O_O_bonds": 0}, "structure_from_the_learned_potentials": {"cell_angstrom": [10.5, 10.5, 29.0], "elements": "Si Si Si O O Si O Si O O O O O Si O Si O Si O O O Si O O Si O O O O O Si Si Si O Si Si O Si O O O O Si O Si O O O O O Si Si O O O Si Si O O O Si O O Si O O O O O O O O Hf O O O Hf O O O O O O O O O O O Hf Hf O O O O Hf O Hf Hf Hf Hf Hf O O O O Hf O Hf O Hf Hf O O O O Hf O O Hf O Hf Hf Hf O O Hf Hf O Hf Hf O O O O Hf O O O O O O O O O Sr Sr Sr Sr O In O Sr O O O O O Sr In O O", "tags": "10000010011110101010001000001111110011000001101000111111111011110110100012221221221222211111122111212121121212221121112221122111221221211122122111111111111111111", "positions_angstrom": [[4.726, 5.383, 11.658], [4.351, 6.326, 8.841], [2.448, 8.462, 7.992], [2.838, 4.144, 6.152], [7.627, 9.33, 5.294], [5.653, 1.527, 7.741], [5.086, 0.848, 9.127], [7.677, 0.293, 5.989], [6.146, 0.677, 6.422], [10.067, 4.011, 13.617], [8.586, 5.588, 12.298], [3.943, 6.191, 10.427], [0.052, 7.786, 12.405], [7.079, 5.138, 6.094], [6.855, 7.697, 11.903], [1.261, 4.443, 6.402], [2.012, 3.755, 10.247], [0.442, 7.311, 6.343], [4.876, 8.998, 10.474], [1.574, 8.473, 6.609], [0.241, 3.421, 5.601], [9.214, 2.897, 5.917], [8.126, 2.896, 12.324], [8.537, 1.519, 5.258], [8.112, 7.9, 5.924], [5.745, 7.101, 8.682], [7.882, 7.853, 7.545], [10.353, 6.924, 7.794], [9.998, 3.925, 10.682], [9.296, 10.13, 11.862], [0.178, 7.488, 9.294], [8.91, 9.962, 10.3], [7.476, 6.281, 11.376], [0.578, 6.116, 10.079], [7.291, 6.694, 8.534], [4.309, 4.074, 6.83], [7.357, 9.555, 10.08], [6.323, 9.146, 11.269], [3.362, 9.729, 8.34], [4.557, 2.524, 7.143], [8.149, 4.062, 5.533], [8.451, 0.153, 7.406], [8.473, 1.536, 8.275], [9.691, 8.687, 9.702], [4.083, 10.207, 9.723], [7.405, 5.312, 7.686], [1.568, 8.334, 9.332], [3.285, 7.091, 7.906], [7.002, 2.208, 8.345], [9.685, 7.836, 5.49], [4.668, 0.466, 14.868], [9.242, 4.015, 12.188], [8.103, 6.523, 9.898], [4.546, 6.191, 12.996], [9.75, 9.326, 14.31], [10.355, 9.306, 12.838], [2.566, 0.574, 12.424], [9.082, 0.972, 9.671], [1.316, 10.079, 12.598], [4.376, 4.826, 8.265], [2.532, 3.617, 11.781], [2.038, 4.773, 12.721], [4.197, 3.802, 11.661], [0.694, 4.521, 9.681], [0.984, 4.418, 8.022], [3.204, 0.38, 10.912], [5.568, 9.676, 15.092], [9.368, 2.627, 7.515], [3.566, 0.255, 13.641], [7.318, 6.586, 5.36], [1.026, 5.926, 5.764], [5.529, 4.662, 5.905], [1.067, 9.946, 19.627], [3.838, 6.457, 21.92], [6.325, 1.211, 23.679], [3.838, 9.957, 21.921], [6.665, 3.048, 19.593], [6.367, 6.458, 21.722], [1.12, 6.453, 21.743], [2.426, 0.943, 19.33], [6.324, 4.709, 23.676], [3.525, 1.204, 23.74], [5.197, 1.35, 20.006], [8.764, 8.205, 23.742], [1.079, 4.704, 23.699], [6.325, 8.214, 23.672], [9.094, 2.95, 21.927], [7.76, 4.729, 19.928], [6.584, 10.053, 19.579], [4.163, 8.26, 18.293], [5.123, 8.16, 20.089], [0.062, 4.491, 19.919], [4.071, 4.622, 16.097], [6.366, 9.964, 21.718], [2.376, 6.455, 23.322], [6.273, 5.192, 11.182], [1.75, 7.352, 16.751], [9.311, 4.662, 18.341], [10.212, 1.202, 22.222], [9.032, 1.26, 17.911], [7.617, 9.956, 23.307], [2.537, 6.054, 18.026], [1.121, 9.956, 21.741], [3.949, 1.182, 16.198], [5.403, 2.98, 17.88], [2.376, 2.953, 23.322], [5.171, 4.718, 19.947], [10.209, 4.702, 22.225], [7.609, 8.304, 19.836], [7.617, 6.455, 23.309], [2.376, 9.955, 23.323], [9.094, 9.953, 21.925], [10.3, 8.376, 20.025], [2.281, 8.683, 18.616], [6.369, 2.954, 21.719], [1.166, 2.78, 19.595], [0.049, 2.689, 17.967], [7.837, 9.916, 17.867], [7.617, 2.952, 23.308], [3.524, 8.205, 23.739], [4.956, 4.707, 22.203], [4.067, 4.827, 18.137], [6.719, 6.473, 19.631], [1.122, 2.949, 21.74], [3.84, 2.956, 21.923], [9.15, 8.412, 18.373], [4.032, 1.408, 18.265], [2.89, 3.249, 18.571], [4.955, 8.208, 22.201], [4.957, 1.207, 22.202], [5.03, 10.05, 18.196], [1.08, 8.206, 23.699], [8.763, 4.702, 23.74], [8.328, 6.486, 18.224], [10.21, 8.205, 22.224], [7.723, 1.261, 19.594], [10.455, 1.205, 20.146], [8.692, 1.608, 15.944], [1.081, 1.206, 23.699], [8.767, 1.201, 23.741], [8.012, 3.188, 17.977], [9.094, 6.454, 21.93], [3.523, 4.706, 23.737], [1.613, 6.582, 14.962], [2.277, 7.139, 12.493], [9.707, 6.786, 14.589], [1.678, 4.179, 15.07], [7.722, 0.085, 14.332], [7.016, 4.622, 15.182], [8.77, 3.541, 15.262], [5.64, 1.75, 14.335], [5.262, 6.849, 15.201], [5.395, 6.55, 17.982], [2.212, 2.166, 12.464], [10.317, 7.71, 16.895], [3.581, 8.096, 16.372], [9.972, 4.837, 16.389], [6.092, 2.127, 11.655], [5.591, 3.266, 15.729], [6.28, 10.319, 12.314], [10.373, 10.19, 18.039]]}, "structure_after_r2SCAN": {"cell_angstrom": [10.5, 10.5, 29.0], "elements": "Si Si Si O O Si O Si O O O O O Si O Si O Si O O O Si O O Si O O O O O Si Si Si O Si Si O Si O O O O Si O Si O O O O O Si Si O O O Si Si O O O Si O O Si O O O O O O O O Hf O O O Hf O O O O O O O O O O O Hf Hf O O O O Hf O Hf Hf Hf Hf Hf O O O O Hf O Hf O Hf Hf O O O O Hf O O Hf O Hf Hf Hf O O Hf Hf O Hf Hf O O O O Hf O O O O O O O O O Sr Sr Sr Sr O In O Sr O O O O O Sr In O O", "tags": "10000010011110101010001000001111110011000001101000111111111011110110100012221221221222211111122111212121121212221121112221122111221221211122122111111111111111111", "positions_angstrom": [[4.692, 5.484, 11.636], [4.351, 6.326, 8.841], [2.448, 8.462, 7.992], [2.838, 4.144, 6.152], [7.627, 9.33, 5.294], [5.653, 1.527, 7.741], [5.095, 0.846, 9.114], [7.677, 0.293, 5.989], [6.146, 0.677, 6.422], [10.072, 3.935, 13.43], [8.596, 5.598, 12.225], [3.884, 6.225, 10.39], [-0.04, 7.928, 12.232], [7.079, 5.138, 6.094], [6.895, 7.766, 11.907], [1.261, 4.443, 6.402], [2.002, 3.819, 10.254], [0.442, 7.311, 6.343], [4.865, 9.007, 10.463], [1.574, 8.473, 6.609], [0.241, 3.421, 5.601], [9.214, 2.897, 5.917], [8.041, 2.936, 12.149], [8.537, 1.519, 5.258], [8.112, 7.9, 5.924], [5.745, 7.101, 8.682], [7.882, 7.853, 7.545], [10.353, 6.924, 7.794], [9.94, 3.926, 10.543], [9.236, 10.229, 11.785], [0.164, 7.508, 9.298], [8.886, 9.984, 10.236], [7.474, 6.33, 11.361], [0.556, 6.136, 10.078], [7.291, 6.694, 8.534], [4.309, 4.074, 6.83], [7.345, 9.543, 9.997], [6.328, 9.189, 11.22], [3.362, 9.729, 8.34], [4.557, 2.524, 7.143], [8.149, 4.062, 5.533], [8.451, 0.153, 7.406], [8.473, 1.536, 8.275], [9.696, 8.751, 9.609], [4.081, 10.214, 9.709], [7.405, 5.312, 7.686], [1.57, 8.33, 9.331], [3.285, 7.091, 7.906], [7.002, 2.208, 8.345], [9.685, 7.836, 5.49], [4.676, 0.726, 14.657], [9.211, 4.003, 12.056], [8.114, 6.572, 9.888], [4.504, 6.382, 12.902], [9.723, 9.496, 14.2], [10.323, 9.431, 12.734], [2.548, 0.646, 12.331], [9.093, 0.998, 9.648], [1.282, 10.182, 12.505], [4.376, 4.826, 8.265], [2.516, 3.702, 11.792], [2.016, 4.854, 12.721], [4.179, 3.907, 11.672], [0.684, 4.546, 9.659], [0.984, 4.418, 8.022], [3.159, 0.429, 10.814], [5.654, 10.014, 14.993], [9.368, 2.627, 7.515], [3.603, 0.282, 13.474], [7.318, 6.586, 5.36], [1.026, 5.926, 5.764], [5.529, 4.662, 5.905], [1.022, 10.408, 19.186], [3.744, 6.962, 21.469], [6.231, 1.715, 23.228], [3.744, 10.461, 21.471], [6.592, 3.534, 19.172], [6.273, 6.962, 21.272], [1.026, 6.958, 21.293], [2.344, 1.431, 18.935], [6.23, 5.213, 23.226], [3.431, 1.708, 23.289], [5.117, 1.858, 19.585], [8.67, 8.709, 23.292], [0.985, 5.208, 23.249], [6.231, 8.718, 23.222], [9.0, 3.455, 21.477], [7.653, 5.246, 19.502], [6.518, 10.532, 19.167], [4.121, 8.809, 17.794], [5.041, 8.651, 19.613], [-0.033, 4.971, 19.481], [3.997, 5.033, 15.69], [6.272, 10.468, 21.268], [2.282, 6.959, 22.872], [6.234, 5.296, 11.136], [1.656, 7.774, 16.375], [9.18, 5.208, 17.971], [10.118, 1.706, 21.772], [9.039, 1.705, 17.658], [7.523, 10.46, 22.856], [2.37, 6.389, 17.559], [1.027, 10.46, 21.291], [3.867, 1.554, 15.85], [5.347, 3.457, 17.448], [2.282, 3.457, 22.872], [5.08, 5.213, 19.503], [10.115, 5.206, 21.774], [7.537, 8.777, 19.447], [7.523, 6.959, 22.859], [2.282, 10.459, 22.873], [9.0, 10.457, 21.475], [10.243, 8.856, 19.607], [2.24, 9.123, 18.194], [6.275, 3.458, 21.269], [1.1, 3.276, 19.146], [0.072, 3.152, 17.476], [7.796, 10.404, 17.505], [7.523, 3.456, 22.858], [3.43, 8.709, 23.288], [4.862, 5.211, 21.753], [3.998, 5.303, 17.702], [6.586, 6.981, 19.198], [1.028, 3.453, 21.29], [3.746, 3.46, 21.473], [9.068, 8.872, 17.996], [3.958, 1.913, 17.892], [2.824, 3.72, 18.127], [4.861, 8.713, 21.75], [4.863, 1.711, 21.752], [4.983, 10.576, 17.785], [0.986, 8.71, 23.249], [8.669, 5.206, 23.29], [8.134, 6.984, 17.756], [10.116, 8.709, 21.774], [7.638, 1.745, 19.24], [10.34, 1.694, 19.643], [8.647, 1.935, 15.686], [0.987, 1.71, 23.249], [8.673, 1.705, 23.291], [7.996, 3.638, 17.618], [9.0, 6.958, 21.48], [3.429, 5.21, 23.287], [1.418, 6.842, 14.69], [2.183, 7.205, 12.41], [9.51, 7.025, 14.407], [1.517, 4.424, 15.108], [7.78, 0.414, 14.129], [6.933, 4.972, 14.791], [8.637, 3.834, 15.019], [5.576, 2.01, 14.017], [5.341, 7.278, 14.932], [5.273, 7.041, 17.524], [2.218, 2.227, 12.399], [10.223, 8.014, 16.618], [3.483, 8.506, 15.906], [9.778, 5.245, 16.022], [6.005, 2.201, 11.483], [5.446, 3.65, 15.271], [6.277, 10.409, 12.198], [10.344, 10.594, 17.593]]}, "run_times": ["melt and quench of 2 cells with the learned potential PET-MAD, 64 runs (161 atoms): 3,834 to 8,552 s each on 4 vCPUs (AMD EPYC).", "r²SCAN relaxation, 128 runs (161 atoms): 103 to 1,333 s each on 16 vCPUs (AMD EPYC, Intel Xeon).", "HSE06 single point, 4 runs (161 atoms): 414 to 574 s each on 16 vCPUs (AMD EPYC)."]}